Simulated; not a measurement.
{"step": "SiH3N(CH3)2* → N(CH3)2* + SiH3*", "covered_by": "Br*, 8 in the cell, or 6.5 a nm²", "face": "tetragonal MoSi₂(112)", "about": "Part of a network of reactions for the thermal atomic layer deposition of MoSi2 on itself. The slab was cut from the crystal at rev-vdW-DF2's lattice (a = 3.215, c = 7.867 Å), and is 8.3 Å thick, with its lowest 57% of atoms held and Si outermost. In rev-vdW-DF2 it had the lowest surface energy of 19 endings of 9 low-index faces that aren't polar, each in its smallest cell, at chemical potentials midway between those of the film's equilibria with its two neighbouring solids. In rev-vdW-DF2's tests of this slab with Cl, CO and an adatom, a finer k-mesh than the energies' moved an energy of adsorption by up to 0.02 eV (1.8%), a wider cell (where the site was the same) by 0.03 eV (2.3%), and more held layers by 0.09 eV (7.4%), where the percentages are of those energies' mean size. Its outer atoms shift off their symmetric places, in patterns that lie within 0.02 eV a cell of one another. The film is taken to be this form of the crystal, though it may grow in another, or be amorphous.", "method": "Plane-wave PAW DFT in our DFT code. rev-vdW-DF2 made the structures and vibrations, from starts that learned potentials proposed, and r²SCAN+rVV10, optB88-vdW and RPBE are single points on those structures. optB88-vdW is close kin to rev-vdW-DF2, so their agreement shows little. RPBE has no dispersion, so it binds large fragments too weakly, to the slab and to each other. A star marks what is adsorbed. Energies are electronic, with no zero-point energy unless they say so. PET-MAD ran with D3 dispersion. The slab is Mo24Si60, with its lowest 48 atoms held, in a cell of 1.24 nm² by 25 Å, with a dipole correction. Its k-mesh is 2×2 shifted for structures and 3×3 for energies, which are extrapolated from a Gaussian smearing of 0.2 eV. Each energy had a search for lower electronic states. rev-vdW-DF2's also tested for a magnet, and the other methods have spin only where it found one. In a bond or a structure the slab's atoms are marked (s) and the layer's (l), and z is from the slab's highest atom under the layer alone. Atoms count as bonded within 1.22 times the sum of their covalent radii plus 0.1 Å, and hollows of different stacking aren't told apart. Wavenumbers are with the slab held still, so by the reduced mass the stretch of a bond to one of its atoms is too low, by up to about half where that atom is much the lighter. The layer is held still too, so the stretch of a heavy atom's bond to one of its light atoms can be several times too low. The layer's copies are spectators, and whatever the equation names is added to them. Every structure has that same count, which stay whole on the slab but are arranged anew, and its energy is taken against the layer alone, as its own search arranged it, which needn't be the lowest way. What is added can squeeze the spectators into the rest of a small cell, which can cost more than on a wide face at this coverage. Only a metal atom that is added, bare or in a complex, may bond to spectators, and not if one of its ligands is their like. Any other bond to one counts as another species, and so as another step. Whether such a layer would form, or last at a process's temperature, isn't tested here. Each reactant and product is at its lowest found, in a cell of its own with the whole layer. But SiH3N(CH3)2* was sought by landing the free molecule, so a lower form may lie behind a barrier. A path may pass through such a form, and the values still count from the given one.", "the_layer_alone_in_rev-vdW-DF2": {"copies_by_their_bonds": {"Br to 1 Si": 6, "Br to 1 Mo and 1 Si": 2}, "it_rebuilds_the_face": "It moves atoms of the slab by up to about 0.9 Å."}, "search": "The learned potential PET-MAD began 36 scans and 80 guesses with the bonds half made, tried tops in 112 further arrangements of the spectators, and refined the lowest. DFT tried 1 of its lowest paths, and a lower one may exist. Moves between sites, of the spectators too, are taken to be faster than the step.", "known_errors": ["Against 15 barriers of small molecules on Ru, Rh, Ir and NiAl, derived from measurements (three are those of functionals that match molecular beams, one of them RPBE), the mean absolute error was 0.41 eV (46% of the mean size) in rev-vdW-DF2, 0.50 (55%) in r²SCAN+rVV10, 0.35 (39%) in optB88-vdW and 0.16 (18%) in RPBE. On average rev-vdW-DF2 put the 7 from the gas 0.56 eV (77%) too low, the 5 splittings on the surface 0.29 eV (31%) too low and the 3 recombinations 0.28 eV (22%) too high. In rev-vdW-DF2, 29 differences between them of over 0.2 eV (0.87 on average) were 58% off, and 86% had the right sign. So rev-vdW-DF2 missed our pass mark (0.2 eV and 25%, with differences under 50% off and 85% right in sign). RPBE met it. Trends between faces are barely tested. No measured case had a halogen, a precursor or a large ligand, or was on Mo or a silicide.", "That check is of clean faces. Among spectators only two values were checked, water's binding among O on Ru and CO's barrier to burning among O on Rh (with 0.44 of a layer, against the measured 0.5), and the mean absolute error was 0.18 eV (20% of the mean size) in rev-vdW-DF2, 0.33 (37%) in r²SCAN+rVV10, 0.18 (21%) in optB88-vdW and 0.27 (30%) in RPBE. These are too few for a pass.", "A lower arrangement may exist. A fragment that is no step's reactant has seldom had such a start.", "Of 161 random states and tops on covered faces, a search twice as long from another seed found one lower by over 0.1 eV for 29 (18%), by 1.12 eV at most, and only a higher one for 25. It found one for 1 of the 2 that had none.", "In 14 random cases with no spin in the narrower cells, VASP's r²SCAN+rVV10 gave the saddles' heights over their two ends within 0.008 eV of this program's on average (1.0% of their mean size), and 0.04 eV at worst."], "outcome": "The top is a saddle that was converged on DFT's forces, with a negative curvature along its mode. DFT relaxations from its two sides gave the structures before and after it. Those could stop at 0.05 eV/Å, so either may be a shelf and no true minimum.", "top_above_the_reactants_eV": {"covered": {"rev-vdW-DF2": 1.82, "r²SCAN+rVV10": 2.06, "optB88-vdW": 1.81, "RPBE": 2.03, "range": "0.25 eV, 13% of their mean size (0.25 eV without RPBE)"}, "clean": {"rev-vdW-DF2": 0.44, "r²SCAN+rVV10": 0.5, "optB88-vdW": 0.47, "RPBE": 0.41}}, "top_above_the_free_molecule_eV": {"covered": {"rev-vdW-DF2": 1.37, "r²SCAN+rVV10": 1.45, "optB88-vdW": 1.28, "RPBE": 3.65, "range": "2.37 eV, 122% of their mean size (0.17 eV without RPBE)", "signs": "agree"}, "clean": {"rev-vdW-DF2": -0.84, "r²SCAN+rVV10": -0.88, "optB88-vdW": -0.83, "RPBE": 0.19}}, "rise_of_the_top_from_the_clean_face_eV": {"rev-vdW-DF2": 2.2, "r²SCAN+rVV10": 2.33, "optB88-vdW": 2.11, "RPBE": 3.46, "range": "1.35 eV, 53% of their mean size (0.22 eV without RPBE)", "signs": "agree"}, "rates": {"about": "By transition-state theory, at kT/h over the highest in free energy of the top and the two sides, with no tunnelling, diffusion or count of equivalent paths. Where two fragments meet, a constant is per site, and is to be multiplied by both coverages. The adsorbate's atoms vibrate harmonically on a rigid slab, with imaginary modes and those under 50 cm⁻¹ raised to that, which understates the entropy of what is loosely bound. They leave out the layer's own vibrations and the entropy of its arrangements. The products apart have no energy here, so no rise to them is counted.", "°C": [200, 300, 400], "forward": {"rev-vdW-DF2_zero_point_change_to_the_top_eV": -0.07, "rev-vdW-DF2_prefactor_over_the_top_at_300_°C_per_s": "3.3e+12", "log10_rate_constant_per_s": {"rev-vdW-DF2": [-6.2, -2.9, -0.6], "r²SCAN+rVV10": [-8.8, -5.0, -2.4], "optB88-vdW": [-6.0, -2.8, -0.5], "RPBE": [-8.4, -4.7, -2.1], "range": [2.8, 2.2, 1.9], "range_without_RPBE": [2.8, 2.2, 1.9]}}, "from_the_gas": {"about": "Of an ideal gas that is trapped at every collision, and then either leaves or takes this step, on 15 sites a nm². It assumes a free way to where the path begins, which may be a ready hole in the layer, so the real chance may be orders of magnitude lower.", "collisions_per_site_and_s_at_10_Pa": [9300.0, 8500.0, 7800.0], "log10_chance_per_collision_if_the_way_in_is_free": {"rev-vdW-DF2": [-21.2, -18.5, -16.6], "r²SCAN+rVV10": [-22.1, -19.2, -17.2], "optB88-vdW": [-20.3, -17.7, -15.9], "RPBE": [-45.5, -38.6, -33.7], "range": [25.2, 20.9, 17.8], "range_without_RPBE": [1.8, 1.5, 1.3]}}}, "in_rev-vdW-DF2": {"apart": {"SiH3N(CH3)2*": "N to 1 Si", "SiH3*": "Si to 1 Si"}, "along_the_path": {"before": {"eV_against_the_top_on_the_structures_mesh": -0.94, "parting_N5–Si10_Å": 1.84, "bonded": "N to 1 Si"}, "top": {"eV_against_the_top_on_the_structures_mesh": 0.0, "parting_N5–Si10_Å": 2.35, "bonded": "N to 1 Si; Si to 1 Si"}, "after": {"eV_against_the_top_on_the_structures_mesh": -0.59, "parting_N5–Si10_Å": 3.83, "bonded": "N to 1 Si; Si to 1 Si"}}, "at_the_top": {"bonds_to_the_slab_Å": {"N5–Si(s)": [1.85], "Si10–Si(s)": [2.41]}, "own_bonds_Å": {"C1–N5": 1.48, "N5–C6": 1.48, "N5–Si10": 2.35, "Si10–H11": 1.5, "Si10–H12": 1.52, "Si10–H13": 1.5}, "bader_charge_e": -0.42, "bader_charges_e": {"C1": 0.28, "N5": -1.4, "C6": 0.3, "Si10": 2.14}, "work_function_eV": {"the_layer_alone": 5.46, "with_it": 4.96}, "wavenumbers_cm-1": "188i 112 139 142 183 215 234 250 258 311 326 365 503 584 727 793 857 891 902 1020 1072 1113 1127 1203 1384 1408 1410 1443 1444 1460 1857 2017 2129 2928 2930 2987 3001 3025 3049", "to_the_nearest_spectators_Å": ["H4–Br(l) 2.52", "H9–Br(l) 2.67", "H12–Br(l) 2.72"], "structure_Å": "C1 0.00 0.00 2.42; H2 -0.17 -0.80 1.69; H3 0.48 -0.44 3.31; H4 -0.98 0.40 2.71; N5 0.88 1.05 1.85; C6 1.11 2.11 2.85; H7 0.23 2.77 2.95; H8 1.30 1.64 3.83; H9 1.99 2.70 2.58; Si10 2.93 -0.10 1.82; H11 2.89 -0.31 3.30; H12 1.95 -1.01 1.10; H13 3.40 1.28 1.45; Si(s) 0.66 1.43 0.06; Si(s) 4.70 -1.20 0.62; Br(l) -2.70 2.19 2.26; Br(l) 1.37 4.67 0.87; Br(l) 1.32 -3.66 1.23"}}, "notes": ["In RPBE the reactant lies above the free molecule at this structure, so barriers and rates from that state mean little there."], "notes_on_the_results": {"doubts": ["SiH3N(CH3)2*, with the layer, moves an atom of the slab by about 0.97 Å, so it doesn't simply lie on the face as that was cut.", "SiH3*, with the layer, moves an atom of the slab by about 1.1 Å, so it doesn't simply lie on the face as that was cut.", "The top, with the layer, moves an atom of the slab by about 1.36 Å, so it doesn't simply lie on the face as that was cut."]}, "run_times": ["a search for a fragment's layers with the learned potential PET-MAD (102 atoms): 2,178 s on 16 vCPUs (AMD EPYC).", "anneals by molecular dynamics, and relaxations with a learned potential, and not DFT (92 atoms): 84 s on one shared H100.", "relaxations with a learned potential, and not DFT (92 atoms): 2 s on one shared H100.", "rev-vdW-DF2 relaxation of a slab in our DFT code, 5 runs (92 atoms): 58 to 172 s each on 16 vCPUs (AMD EPYC).", "rev-vdW-DF2 single point on a slab in our DFT code, with a search for lower electronic states, 3 runs (92 to 105 atoms): 25 to 389 s each on 16 vCPUs (AMD EPYC, Intel Xeon).", "a search for a fragment's poses with the learned potential PET-MAD (97 atoms): 1,043 s on 16 vCPUs (AMD EPYC).", "a search for a step's saddles with the learned potential PET-MAD, 2 runs (97 to 105 atoms): 2,340 to 6,445 s each on 16 vCPUs (AMD EPYC, Intel Xeon).", "a search for a fragment's poses among spectators with the learned potential PET-MAD (105 atoms): 729 s on 16 vCPUs (AMD EPYC).", "rev-vdW-DF2 search for a saddle and its ends in our DFT code, with the learned potential PET-MAD choosing the steps (105 atoms): 561 s on 16 vCPUs (AMD EPYC).", "r²SCAN+rVV10 single point on a slab in our DFT code, with a search for lower electronic states, 2 runs (92 to 105 atoms): 128 to 276 s each on 16 vCPUs (AMD EPYC, Intel Xeon).", "optB88-vdW single point on a slab in our DFT code, with a search for lower electronic states, 2 runs (92 to 105 atoms): 49 to 169 s each on 16 vCPUs (AMD EPYC, Intel Xeon).", "RPBE single point on a slab in our DFT code, with a search for lower electronic states, 2 runs (92 to 105 atoms): 37 to 53 s each on 16 vCPUs (AMD EPYC, Intel Xeon).", "rev-vdW-DF2 force constants of an adsorbate by finite differences in our DFT code, 3 runs (105 atoms): 309 to 382 s each on 16 vCPUs (AMD EPYC)."]}